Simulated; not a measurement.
{"series": "Cd on In in InAlP₂", "what_changes": "the dopant's concentration, and with it the shape of its ordered array", "about": "These values are gathered from the members' own records, and the series may have further members that aren't given here. A pair of members is compared in the methods that have both. The methods disagree on it if two put it in opposite orders, each by more than any stated margin, and it's otherwise too close to tell if one is within that margin. Signs are counted likewise. A percentage is null where the mean size is within the margin. Agreement between methods doesn't show that they're right.", "quantities": [{"quantity": "free electrons for each dopant, with holes negative", "methods_and_checks": ["Plane-wave PAW calculations in VASP 6.6.1 (our patched build) of ordered supercells with the undoped lattice, on r²SCAN's structures (with rVV10 in a layered host), with no spin–orbit coupling. Our own script unfolds their bands onto the host's."], "members": [{"member": "3.12% of the In sites (3.4×10²⁰ cm⁻³)", "note": "In TASK the conduction edge is another state than in the other methods. In r²SCAN, TASK and LAK it mixes so much with the band that its mass is rough.", "r²SCAN": -1.0, "TASK": -1.0, "LAK": -1.0}, {"member": "6.25% of the In sites (6.8×10²⁰ cm⁻³)", "note": "In TASK the conduction edge is another state than in the other methods.", "HSE06": -1.0, "r²SCAN": -1.0, "TASK": -1.0, "LAK": -1.0}, {"member": "12.5% of the In sites (1.4×10²¹ cm⁻³)", "note": "In TASK the conduction edge is another state than in the other methods.", "HSE06": -1.0, "r²SCAN": -1.0, "TASK": -1.0, "LAK": -1.0}], "agreement": {"margin": 0.15, "all methods": {"on_each_member's_sign": {"agree": 3, "disagree": 0}, "on_each_pair's_order": {"agree": 0, "disagree": 0, "too_close_to_tell": 3}}, "TASK against r²SCAN": {"on_each_member's_sign": {"agree": 3, "disagree": 0}, "on_each_pair's_order": {"agree": 0, "disagree": 0, "too_close_to_tell": 3}, "mean_difference": 0.0, "mean_absolute_difference_as_percent_of_the_mean_size": 0.0, "mean_absolute_difference_in_changes_between_members_as_percent_of_their_mean_size": null}, "LAK against r²SCAN": {"on_each_member's_sign": {"agree": 3, "disagree": 0}, "on_each_pair's_order": {"agree": 0, "disagree": 0, "too_close_to_tell": 3}, "mean_difference": 0.0, "mean_absolute_difference_as_percent_of_the_mean_size": 0.0, "mean_absolute_difference_in_changes_between_members_as_percent_of_their_mean_size": null}, "HSE06 against r²SCAN": {"on_each_member's_sign": {"agree": 2, "disagree": 0}, "on_each_pair's_order": {"agree": 0, "disagree": 0, "too_close_to_tell": 1}, "mean_difference": 0.0, "mean_absolute_difference_as_percent_of_the_mean_size": 0.0, "mean_absolute_difference_in_changes_between_members_as_percent_of_their_mean_size": null}}}, {"quantity": "the change in the gap between the host's band edges, at the undoped lattice, in eV", "methods_and_checks": ["Plane-wave PAW calculations in VASP 6.6.1 (our patched build) of ordered supercells with the undoped lattice, on r²SCAN's structures (with rVV10 in a layered host), with no spin–orbit coupling. Our own script unfolds their bands onto the host's. None of these functionals has the carriers' dynamical screening, which narrows a real doped crystal's gap, and only the hybrid has part of their exchange. The gap's narrowing by carriers missed our check: for Si in β-Ga₂O₃ and Zn in GaAs, HSE06 gave only about 12% of that inferred from measurements, and the meta-GGAs about 5%. For 11 isovalent dopants in tetrahedral hosts and In₂O₃, HSE06's change of gap, with the lattice free, always had the measured sign, and a median error of 0.02 eV, or 18% (15 to 34% in the meta-GGAs). It missed our check on the differences between one host's dopants. The array's shape matters. For 147 dopants in two shapes of cell, scaled to one concentration, r²SCAN's change of gap differed by a median of 0.012 eV (28% of it), and for one in ten by over 0.04 eV, or more than its own size. The edges are the host's own, at Γ and at M, and each is the mean of any states that the dopant splits, at one k-point of the cell. Its own states, a split-off one or another valley may lie further into the gap."], "members": [{"member": "3.12% of the In sites (3.4×10²⁰ cm⁻³)", "note": "In TASK the conduction edge is another state than in the other methods. In r²SCAN, TASK and LAK it mixes so much with the band that its mass is rough.", "r²SCAN": -0.041, "TASK": -0.043, "LAK": -0.048}, {"member": "6.25% of the In sites (6.8×10²⁰ cm⁻³)", "note": "In TASK the conduction edge is another state than in the other methods.", "HSE06": -0.067, "r²SCAN": -0.029, "TASK": -0.024, "LAK": -0.037}, {"member": "12.5% of the In sites (1.4×10²¹ cm⁻³)", "note": "In TASK the conduction edge is another state than in the other methods.", "HSE06": -0.074, "r²SCAN": -0.04, "TASK": -0.019, "LAK": -0.052}], "agreement": {"margin": 0.01, "all methods": {"on_each_member's_sign": {"agree": 3, "disagree": 0}, "on_each_pair's_order": {"agree": 1, "disagree": 0, "too_close_to_tell": 2}}, "TASK against r²SCAN": {"on_each_member's_sign": {"agree": 3, "disagree": 0}, "on_each_pair's_order": {"agree": 1, "disagree": 0, "too_close_to_tell": 2}, "mean_difference": 0.008, "mean_absolute_difference_as_percent_of_the_mean_size": 25.5, "mean_absolute_difference_in_changes_between_members_as_percent_of_their_mean_size": null}, "LAK against r²SCAN": {"on_each_member's_sign": {"agree": 3, "disagree": 0}, "on_each_pair's_order": {"agree": 2, "disagree": 0, "too_close_to_tell": 1}, "mean_difference": -0.009, "mean_absolute_difference_as_percent_of_the_mean_size": 24.5, "mean_absolute_difference_in_changes_between_members_as_percent_of_their_mean_size": null}, "HSE06 against r²SCAN": {"on_each_member's_sign": {"agree": 2, "disagree": 0}, "on_each_pair's_order": {"agree": 0, "disagree": 0, "too_close_to_tell": 1}, "mean_difference": -0.036, "mean_absolute_difference_as_percent_of_the_mean_size": 104.3, "mean_absolute_difference_in_changes_between_members_as_percent_of_their_mean_size": 36.4}}}, {"quantity": "the change in the gap once the lattice is free, in eV", "methods_and_checks": ["Plane-wave PAW calculations in VASP 6.6.1 (our patched build) of ordered supercells with the undoped lattice, on r²SCAN's structures (with rVV10 in a layered host), with no spin–orbit coupling. Our own script unfolds their bands onto the host's. None of these functionals has the carriers' dynamical screening, which narrows a real doped crystal's gap, and only the hybrid has part of their exchange. The gap's narrowing by carriers missed our check: for Si in β-Ga₂O₃ and Zn in GaAs, HSE06 gave only about 12% of that inferred from measurements, and the meta-GGAs about 5%. For 11 isovalent dopants in tetrahedral hosts and In₂O₃, HSE06's change of gap, with the lattice free, always had the measured sign, and a median error of 0.02 eV, or 18% (15 to 34% in the meta-GGAs). It missed our check on the differences between one host's dopants. The array's shape matters. For 147 dopants in two shapes of cell, scaled to one concentration, r²SCAN's change of gap differed by a median of 0.012 eV (28% of it), and for one in ten by over 0.04 eV, or more than its own size. The edges are the host's own, at Γ and at M, and each is the mean of any states that the dopant splits, at one k-point of the cell. Its own states, a split-off one or another valley may lie further into the gap. To that is added the undoped host's change of gap, in r²SCAN, under the strain that would free the doped cell."], "members": [{"member": "3.12% of the In sites (3.4×10²⁰ cm⁻³)", "note": "In TASK the conduction edge is another state than in the other methods. In r²SCAN, TASK and LAK it mixes so much with the band that its mass is rough.", "r²SCAN": -0.052, "LAK": -0.059}, {"member": "6.25% of the In sites (6.8×10²⁰ cm⁻³)", "note": "In TASK the conduction edge is another state than in the other methods.", "HSE06": -0.088, "r²SCAN": -0.049, "LAK": -0.057}, {"member": "12.5% of the In sites (1.4×10²¹ cm⁻³)", "note": "In TASK the conduction edge is another state than in the other methods.", "HSE06": -0.106, "r²SCAN": -0.072, "LAK": -0.084}], "agreement": {"margin": 0.01, "all methods": {"on_each_member's_sign": {"agree": 3, "disagree": 0}, "on_each_pair's_order": {"agree": 2, "disagree": 0, "too_close_to_tell": 1}}, "LAK against r²SCAN": {"on_each_member's_sign": {"agree": 3, "disagree": 0}, "on_each_pair's_order": {"agree": 2, "disagree": 0, "too_close_to_tell": 1}, "mean_difference": -0.009, "mean_absolute_difference_as_percent_of_the_mean_size": 15.6, "mean_absolute_difference_in_changes_between_members_as_percent_of_their_mean_size": 21.7}, "HSE06 against r²SCAN": {"on_each_member's_sign": {"agree": 2, "disagree": 0}, "on_each_pair's_order": {"agree": 1, "disagree": 0}, "mean_difference": -0.0365, "mean_absolute_difference_as_percent_of_the_mean_size": 60.3, "mean_absolute_difference_in_changes_between_members_as_percent_of_their_mean_size": 21.7}}}, {"quantity": "the Fermi level's depth into the valence band, in eV", "methods_and_checks": ["Plane-wave PAW calculations in VASP 6.6.1 (our patched build) of ordered supercells with the undoped lattice, on r²SCAN's structures (with rVV10 in a layered host), with no spin–orbit coupling. Our own script unfolds their bands onto the host's. The rise of the absorption edge, or of the Fermi level over the valence edge, missed our check: for 10 donors in oxides and GaN, HSE06's was always above the measured one, by a median of 0.24 eV, or 82%, and the meta-GGAs' by 0.23 to 0.29 eV. It had the right order in 39 of the 41 pairs of one lab's samples that differ by over 0.05 eV. Between two shapes of cell, for 120 donors and acceptors in r²SCAN, the dopant's effect on the Fermi level differed by a median of 0.006 eV (2% of its depth), and for one in ten by over 0.04 eV (9%). Its effect on the mass differed by under 4% of the mass for nine in ten."], "members": [{"member": "3.12% of the In sites (3.4×10²⁰ cm⁻³)", "note": "In TASK the conduction edge is another state than in the other methods. In r²SCAN, TASK and LAK it mixes so much with the band that its mass is rough.", "r²SCAN": 0.131, "TASK": 0.133, "LAK": 0.119}, {"member": "6.25% of the In sites (6.8×10²⁰ cm⁻³)", "note": "In TASK the conduction edge is another state than in the other methods.", "HSE06": 0.217, "r²SCAN": 0.197, "TASK": 0.201, "LAK": 0.183}, {"member": "12.5% of the In sites (1.4×10²¹ cm⁻³)", "note": "In TASK the conduction edge is another state than in the other methods.", "HSE06": 0.287, "r²SCAN": 0.267, "TASK": 0.273, "LAK": 0.249}], "agreement": {"margin": 0.03, "all methods": {"on_each_member's_sign": {"agree": 3, "disagree": 0}, "on_each_pair's_order": {"agree": 3, "disagree": 0}}, "TASK against r²SCAN": {"on_each_member's_sign": {"agree": 3, "disagree": 0}, "on_each_pair's_order": {"agree": 3, "disagree": 0}, "mean_difference": 0.004, "mean_absolute_difference_as_percent_of_the_mean_size": 2.0, "mean_absolute_difference_in_changes_between_members_as_percent_of_their_mean_size": 2.9}, "LAK against r²SCAN": {"on_each_member's_sign": {"agree": 3, "disagree": 0}, "on_each_pair's_order": {"agree": 3, "disagree": 0}, "mean_difference": -0.0147, "mean_absolute_difference_as_percent_of_the_mean_size": 7.4, "mean_absolute_difference_in_changes_between_members_as_percent_of_their_mean_size": 4.4}, "HSE06 against r²SCAN": {"on_each_member's_sign": {"agree": 2, "disagree": 0}, "on_each_pair's_order": {"agree": 1, "disagree": 0}, "mean_difference": 0.02, "mean_absolute_difference_as_percent_of_the_mean_size": 8.6, "mean_absolute_difference_in_changes_between_members_as_percent_of_their_mean_size": 0.0}}}, {"quantity": "the holes' optical mass, in free electron masses", "methods_and_checks": ["Plane-wave PAW calculations in VASP 6.6.1 (our patched build) of ordered supercells with the undoped lattice, on r²SCAN's structures (with rVV10 in a layered host), with no spin–orbit coupling. Our own script unfolds their bands onto the host's. The masses missed our check against measured plasma energies: for 10 pairs of host and dopant, HSE06's median error was 32%, and the meta-GGAs' 19 to 34%. In HSE06, Mo in In₂O₃ got no mass, and counts as a miss. P in Ge was within 1%, Sn in In₂O₃ about 10% too light, C in GaAs 45% too heavy, and Nb in SrTiO₃ 65% too light. Two labs' masses for Al in ZnO themselves differ by a factor of 1.8. Between two shapes of cell, for 120 donors and acceptors in r²SCAN, the dopant's effect on the Fermi level differed by a median of 0.006 eV (2% of its depth), and for one in ten by over 0.04 eV (9%). Its effect on the mass differed by under 4% of the mass for nine in ten."], "members": [{"member": "3.12% of the In sites (3.4×10²⁰ cm⁻³)", "note": "In TASK the conduction edge is another state than in the other methods. In r²SCAN, TASK and LAK it mixes so much with the band that its mass is rough.", "r²SCAN": 0.614, "TASK": 0.612, "LAK": 0.675}, {"member": "6.25% of the In sites (6.8×10²⁰ cm⁻³)", "note": "In TASK the conduction edge is another state than in the other methods.", "HSE06": 0.63, "r²SCAN": 0.681, "TASK": 0.672, "LAK": 0.723}, {"member": "12.5% of the In sites (1.4×10²¹ cm⁻³)", "note": "In TASK the conduction edge is another state than in the other methods.", "HSE06": 0.687, "r²SCAN": 0.73, "TASK": 0.717, "LAK": 0.776}], "agreement": {"margin": 0.05, "all methods": {"on_each_member's_sign": {"agree": 3, "disagree": 0}, "on_each_pair's_order": {"agree": 1, "disagree": 0, "too_close_to_tell": 2}}, "TASK against r²SCAN": {"on_each_member's_sign": {"agree": 3, "disagree": 0}, "on_each_pair's_order": {"agree": 2, "disagree": 0, "too_close_to_tell": 1}, "mean_difference": -0.008, "mean_absolute_difference_as_percent_of_the_mean_size": 1.2, "mean_absolute_difference_in_changes_between_members_as_percent_of_their_mean_size": 9.5}, "LAK against r²SCAN": {"on_each_member's_sign": {"agree": 3, "disagree": 0}, "on_each_pair's_order": {"agree": 1, "disagree": 0, "too_close_to_tell": 2}, "mean_difference": 0.0497, "mean_absolute_difference_as_percent_of_the_mean_size": 7.4, "mean_absolute_difference_in_changes_between_members_as_percent_of_their_mean_size": 16.4}, "HSE06 against r²SCAN": {"on_each_member's_sign": {"agree": 2, "disagree": 0}, "on_each_pair's_order": {"agree": 0, "disagree": 0, "too_close_to_tell": 1}, "mean_difference": -0.047, "mean_absolute_difference_as_percent_of_the_mean_size": 6.7, "mean_absolute_difference_in_changes_between_members_as_percent_of_their_mean_size": null}}}, {"quantity": "the holes' optical mass over that of the undoped host's rigid bands with as many, less one, in %", "methods_and_checks": ["Plane-wave PAW calculations in VASP 6.6.1 (our patched build) of ordered supercells with the undoped lattice, on r²SCAN's structures (with rVV10 in a layered host), with no spin–orbit coupling. Our own script unfolds their bands onto the host's. Between two shapes of cell, for 120 donors and acceptors in r²SCAN, the dopant's effect on the Fermi level differed by a median of 0.006 eV (2% of its depth), and for one in ten by over 0.04 eV (9%). Its effect on the mass differed by under 4% of the mass for nine in ten."], "members": [{"member": "3.12% of the In sites (3.4×10²⁰ cm⁻³)", "note": "In TASK the conduction edge is another state than in the other methods. In r²SCAN, TASK and LAK it mixes so much with the band that its mass is rough.", "r²SCAN": 5.0, "TASK": 6.0, "LAK": 7.0}, {"member": "6.25% of the In sites (6.8×10²⁰ cm⁻³)", "note": "In TASK the conduction edge is another state than in the other methods.", "HSE06": 0.0, "r²SCAN": 4.0, "TASK": 5.0, "LAK": 4.0}, {"member": "12.5% of the In sites (1.4×10²¹ cm⁻³)", "note": "In TASK the conduction edge is another state than in the other methods.", "HSE06": 4.0, "r²SCAN": 6.0, "TASK": 7.0, "LAK": 7.0}], "agreement": {"margin": 8.0, "all methods": {"on_each_member's_sign": {"agree": 0, "disagree": 0, "too_close_to_tell": 3}, "on_each_pair's_order": {"agree": 0, "disagree": 0, "too_close_to_tell": 3}}, "TASK against r²SCAN": {"on_each_member's_sign": {"agree": 0, "disagree": 0, "too_close_to_tell": 3}, "on_each_pair's_order": {"agree": 0, "disagree": 0, "too_close_to_tell": 3}, "mean_difference": 1.0, "mean_absolute_difference_as_percent_of_the_mean_size": null, "mean_absolute_difference_in_changes_between_members_as_percent_of_their_mean_size": null}, "LAK against r²SCAN": {"on_each_member's_sign": {"agree": 0, "disagree": 0, "too_close_to_tell": 3}, "on_each_pair's_order": {"agree": 0, "disagree": 0, "too_close_to_tell": 3}, "mean_difference": 1.0, "mean_absolute_difference_as_percent_of_the_mean_size": null, "mean_absolute_difference_in_changes_between_members_as_percent_of_their_mean_size": null}, "HSE06 against r²SCAN": {"on_each_member's_sign": {"agree": 0, "disagree": 0, "too_close_to_tell": 2}, "on_each_pair's_order": {"agree": 0, "disagree": 0, "too_close_to_tell": 1}, "mean_difference": -3.0, "mean_absolute_difference_as_percent_of_the_mean_size": null, "mean_absolute_difference_in_changes_between_members_as_percent_of_their_mean_size": null}}}, {"quantity": "the lattice's mean linear strain over the dopants' density, in Å³", "methods_and_checks": ["r²SCAN in VASP 6.6.1 (our patched build): the stress of an ordered supercell, relaxed at the undoped lattice, over the host's stiffness. Against measured lattices, for 17 dopants in Si, Ge, diamond, GaAs, GaSb and two oxides, the median error in the strain over the dopants' density was 0.25 Å³, or 9%, with every sign right, which passed our check. In those oxides, Nb's in SrTiO₃ was 1% too large, and Sn's in In₂O₃ 37% too small. It has no layered host."], "members": [{"member": "3.12% of the In sites (3.4×10²⁰ cm⁻³)", "note": "In TASK the conduction edge is another state than in the other methods. In r²SCAN, TASK and LAK it mixes so much with the band that its mass is rough.", "r²SCAN": -0.27}, {"member": "6.25% of the In sites (6.8×10²⁰ cm⁻³)", "note": "In TASK the conduction edge is another state than in the other methods.", "r²SCAN": -0.26}, {"member": "12.5% of the In sites (1.4×10²¹ cm⁻³)", "note": "In TASK the conduction edge is another state than in the other methods.", "r²SCAN": -0.3}]}]}